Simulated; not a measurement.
{"series": "A film of a polar (Pca2₁) fluorite-type crystal (001), 8 cation planes thick, at the polar bulk's lattice, between LaO-ended LaNiO₃(001) electrodes", "what_changes": "the film", "about": "These values are gathered from the members' own records, and the series may have further members that aren't given here. A pair of members is compared in the methods that have both. The methods disagree on it if two put it in opposite orders, each by more than any stated margin, and it's otherwise too close to tell if one is within that margin. Signs are counted likewise. A percentage is null where the mean size is within the margin. Agreement between methods doesn't show that they're right.", "quantities": [{"quantity": "the electron barrier at the top electrode, with the polarisation pointing towards it, with HSE06's band edges, in eV", "methods_and_checks": ["Each is a shorted, periodic stack at 0 K, relaxed in r²SCAN+rVV10 in VASP from one domain, with interfaces that the learned potential PET-MAD proposed. The other methods are single points on that structure. The electrodes are strained onto the film, by amounts and in cells that can differ between members. An alloy is one ordered arrangement. A stack with an electrode of pure Fe, Co or Ni has collinear spin, and any other has no spin, even if it's magnetic. A barrier is the distance from the Fermi level to the film's band edge, extrapolated to its outermost cations along the straight line of the electrostatic potential at its middle's atoms, whose slope is the field. In a polar (001) fluorite that line is fitted with a tail from each face, which falls to 31% a plane, so its field is the one that the middle would have without the faces' distortions. The values with HSE06's edges are r²SCAN+rVV10's, moved by HSE06's shift of the edge in the film's bulk, so for one bulk their changes are r²SCAN+rVV10's own. These ideal interfaces miss our marks against measured ones, which are rough, oxidised and full of defects. Our 52 barriers with HSE06's edges are a mean of 0.6 eV (28%) off, counting three that we couldn't calculate as wholly wrong, and their changes between electrodes 0.47 eV (94%), with 71% of signs right. In GaN the Fermi level always came out too near the valence band, by up to 1.2 eV. In our own tests, HSE06 in the whole stack differed from its edges alone by a mean of 0.15 eV, and by up to 0.7 (25%). An electrode twice as thick moved two stacks' barriers by up to 0.07 eV (3%), and Quantum ESPRESSO matched VASP's PBEsol barriers to a mean of 0.01 eV (under 1%). Faces of nearly the same energy can have very different barriers, and the search can miss a lower one. Between HfO₂, Hf₀.₅Zr₀.₅O₂ and ZrO₂ on one electrode, beyond the usual shift between those films, 30% of the barriers differed by over 0.25 eV (14% of their mean), and the worst by 2.5 eV, which can reverse the change on switching. So such a difference may come from the face that was found, and not from the film or electrode."], "members": [{"member": "HfO₂", "note": "Its cell has 26 Å², with an electrode strained by up to 7%. It has doubts on a distorted electrode and spin.", "HSE06's edges on r²SCAN+rVV10's line-up": 3.37}, {"member": "Hf₀.₅Zr₀.₅O₂", "note": "Its cell has 26 Å², with an electrode strained by up to 6%. It has doubts on a distorted electrode and spin.", "HSE06's edges on r²SCAN+rVV10's line-up": 3.0}, {"member": "ZrO₂", "note": "Its cell has 27 Å², with an electrode strained by up to 6%. It has doubts on a distorted electrode and spin.", "HSE06's edges on r²SCAN+rVV10's line-up": 2.75}]}, {"quantity": "the electron barrier at the top electrode, with the polarisation pointing towards it, in eV", "methods_and_checks": ["Each is a shorted, periodic stack at 0 K, relaxed in r²SCAN+rVV10 in VASP from one domain, with interfaces that the learned potential PET-MAD proposed. The other methods are single points on that structure. The electrodes are strained onto the film, by amounts and in cells that can differ between members. An alloy is one ordered arrangement. A stack with an electrode of pure Fe, Co or Ni has collinear spin, and any other has no spin, even if it's magnetic. A barrier is the distance from the Fermi level to the film's band edge, extrapolated to its outermost cations along the straight line of the electrostatic potential at its middle's atoms, whose slope is the field. In a polar (001) fluorite that line is fitted with a tail from each face, which falls to 31% a plane, so its field is the one that the middle would have without the faces' distortions. These ideal interfaces miss our marks against measured ones, which are rough, oxidised and full of defects. Our 52 barriers with HSE06's edges are a mean of 0.6 eV (28%) off, counting three that we couldn't calculate as wholly wrong, and their changes between electrodes 0.47 eV (94%), with 71% of signs right. In GaN the Fermi level always came out too near the valence band, by up to 1.2 eV. In our own tests, HSE06 in the whole stack differed from its edges alone by a mean of 0.15 eV, and by up to 0.7 (25%). An electrode twice as thick moved two stacks' barriers by up to 0.07 eV (3%), and Quantum ESPRESSO matched VASP's PBEsol barriers to a mean of 0.01 eV (under 1%). Faces of nearly the same energy can have very different barriers, and the search can miss a lower one. Between HfO₂, Hf₀.₅Zr₀.₅O₂ and ZrO₂ on one electrode, beyond the usual shift between those films, 30% of the barriers differed by over 0.25 eV (14% of their mean), and the worst by 2.5 eV, which can reverse the change on switching. So such a difference may come from the face that was found, and not from the film or electrode."], "members": [{"member": "HfO₂", "note": "Its cell has 26 Å², with an electrode strained by up to 7%. It has doubts on a distorted electrode and spin.", "r²SCAN+rVV10": 2.95, "PBEsol": 2.71, "LDA": 2.63, "RPBE": 2.8}, {"member": "Hf₀.₅Zr₀.₅O₂", "note": "Its cell has 26 Å², with an electrode strained by up to 6%. It has doubts on a distorted electrode and spin.", "r²SCAN+rVV10": 2.57, "PBEsol": 2.35, "LDA": 2.31, "RPBE": 2.4}, {"member": "ZrO₂", "note": "Its cell has 27 Å², with an electrode strained by up to 6%. It has doubts on a distorted electrode and spin.", "r²SCAN+rVV10": 2.34, "PBEsol": 2.14, "LDA": 2.1, "RPBE": 2.16}], "agreement": {"margin": 0.05, "all methods": {"on_each_member's_sign": {"agree": 3, "disagree": 0}, "on_each_pair's_order": {"agree": 3, "disagree": 0}}, "PBEsol against r²SCAN+rVV10": {"on_each_member's_sign": {"agree": 3, "disagree": 0}, "on_each_pair's_order": {"agree": 3, "disagree": 0}, "mean_difference": -0.22, "mean_absolute_difference_as_percent_of_the_mean_size": 8.4, "mean_absolute_difference_in_changes_between_members_as_percent_of_their_mean_size": 6.6}, "LDA against r²SCAN+rVV10": {"on_each_member's_sign": {"agree": 3, "disagree": 0}, "on_each_pair's_order": {"agree": 3, "disagree": 0}, "mean_difference": -0.273, "mean_absolute_difference_as_percent_of_the_mean_size": 10.4, "mean_absolute_difference_in_changes_between_members_as_percent_of_their_mean_size": 13.1}, "RPBE against r²SCAN+rVV10": {"on_each_member's_sign": {"agree": 3, "disagree": 0}, "on_each_pair's_order": {"agree": 3, "disagree": 0}, "mean_difference": -0.167, "mean_absolute_difference_as_percent_of_the_mean_size": 6.4, "mean_absolute_difference_in_changes_between_members_as_percent_of_their_mean_size": 4.9}}}, {"quantity": "the electron barrier at the top electrode, with the polarisation pointing away from it, with HSE06's band edges, in eV", "methods_and_checks": ["Each is a shorted, periodic stack at 0 K, relaxed in r²SCAN+rVV10 in VASP from one domain, with interfaces that the learned potential PET-MAD proposed. The other methods are single points on that structure. The electrodes are strained onto the film, by amounts and in cells that can differ between members. An alloy is one ordered arrangement. A stack with an electrode of pure Fe, Co or Ni has collinear spin, and any other has no spin, even if it's magnetic. A barrier is the distance from the Fermi level to the film's band edge, extrapolated to its outermost cations along the straight line of the electrostatic potential at its middle's atoms, whose slope is the field. In a polar (001) fluorite that line is fitted with a tail from each face, which falls to 31% a plane, so its field is the one that the middle would have without the faces' distortions. The values with HSE06's edges are r²SCAN+rVV10's, moved by HSE06's shift of the edge in the film's bulk, so for one bulk their changes are r²SCAN+rVV10's own. These ideal interfaces miss our marks against measured ones, which are rough, oxidised and full of defects. Our 52 barriers with HSE06's edges are a mean of 0.6 eV (28%) off, counting three that we couldn't calculate as wholly wrong, and their changes between electrodes 0.47 eV (94%), with 71% of signs right. In GaN the Fermi level always came out too near the valence band, by up to 1.2 eV. In our own tests, HSE06 in the whole stack differed from its edges alone by a mean of 0.15 eV, and by up to 0.7 (25%). An electrode twice as thick moved two stacks' barriers by up to 0.07 eV (3%), and Quantum ESPRESSO matched VASP's PBEsol barriers to a mean of 0.01 eV (under 1%). Faces of nearly the same energy can have very different barriers, and the search can miss a lower one. Between HfO₂, Hf₀.₅Zr₀.₅O₂ and ZrO₂ on one electrode, beyond the usual shift between those films, 30% of the barriers differed by over 0.25 eV (14% of their mean), and the worst by 2.5 eV, which can reverse the change on switching. So such a difference may come from the face that was found, and not from the film or electrode."], "members": [{"member": "HfO₂", "note": "Its cell has 26 Å², with an electrode strained by up to 7%. It has doubts on a distorted electrode and spin.", "HSE06's edges on r²SCAN+rVV10's line-up": 3.71}, {"member": "Hf₀.₅Zr₀.₅O₂", "note": "Its cell has 26 Å², with an electrode strained by up to 6%. It has doubts on a distorted electrode and spin.", "HSE06's edges on r²SCAN+rVV10's line-up": 3.37}, {"member": "ZrO₂", "note": "Its cell has 27 Å², with an electrode strained by up to 6%. It has doubts on a distorted electrode and spin.", "HSE06's edges on r²SCAN+rVV10's line-up": 3.12}]}, {"quantity": "the electron barrier at the top electrode, with the polarisation pointing away from it, in eV", "methods_and_checks": ["Each is a shorted, periodic stack at 0 K, relaxed in r²SCAN+rVV10 in VASP from one domain, with interfaces that the learned potential PET-MAD proposed. The other methods are single points on that structure. The electrodes are strained onto the film, by amounts and in cells that can differ between members. An alloy is one ordered arrangement. A stack with an electrode of pure Fe, Co or Ni has collinear spin, and any other has no spin, even if it's magnetic. A barrier is the distance from the Fermi level to the film's band edge, extrapolated to its outermost cations along the straight line of the electrostatic potential at its middle's atoms, whose slope is the field. In a polar (001) fluorite that line is fitted with a tail from each face, which falls to 31% a plane, so its field is the one that the middle would have without the faces' distortions. These ideal interfaces miss our marks against measured ones, which are rough, oxidised and full of defects. Our 52 barriers with HSE06's edges are a mean of 0.6 eV (28%) off, counting three that we couldn't calculate as wholly wrong, and their changes between electrodes 0.47 eV (94%), with 71% of signs right. In GaN the Fermi level always came out too near the valence band, by up to 1.2 eV. In our own tests, HSE06 in the whole stack differed from its edges alone by a mean of 0.15 eV, and by up to 0.7 (25%). An electrode twice as thick moved two stacks' barriers by up to 0.07 eV (3%), and Quantum ESPRESSO matched VASP's PBEsol barriers to a mean of 0.01 eV (under 1%). Faces of nearly the same energy can have very different barriers, and the search can miss a lower one. Between HfO₂, Hf₀.₅Zr₀.₅O₂ and ZrO₂ on one electrode, beyond the usual shift between those films, 30% of the barriers differed by over 0.25 eV (14% of their mean), and the worst by 2.5 eV, which can reverse the change on switching. So such a difference may come from the face that was found, and not from the film or electrode."], "members": [{"member": "HfO₂", "note": "Its cell has 26 Å², with an electrode strained by up to 7%. It has doubts on a distorted electrode and spin.", "r²SCAN+rVV10": 3.29, "PBEsol": 3.02, "LDA": 2.97, "RPBE": 3.12}, {"member": "Hf₀.₅Zr₀.₅O₂", "note": "Its cell has 26 Å², with an electrode strained by up to 6%. It has doubts on a distorted electrode and spin.", "r²SCAN+rVV10": 2.95, "PBEsol": 2.7, "LDA": 2.69, "RPBE": 2.74}, {"member": "ZrO₂", "note": "Its cell has 27 Å², with an electrode strained by up to 6%. It has doubts on a distorted electrode and spin.", "r²SCAN+rVV10": 2.71, "PBEsol": 2.48, "LDA": 2.47, "RPBE": 2.51}], "agreement": {"margin": 0.05, "all methods": {"on_each_member's_sign": {"agree": 3, "disagree": 0}, "on_each_pair's_order": {"agree": 3, "disagree": 0}}, "PBEsol against r²SCAN+rVV10": {"on_each_member's_sign": {"agree": 3, "disagree": 0}, "on_each_pair's_order": {"agree": 3, "disagree": 0}, "mean_difference": -0.25, "mean_absolute_difference_as_percent_of_the_mean_size": 8.4, "mean_absolute_difference_in_changes_between_members_as_percent_of_their_mean_size": 6.9}, "LDA against r²SCAN+rVV10": {"on_each_member's_sign": {"agree": 3, "disagree": 0}, "on_each_pair's_order": {"agree": 3, "disagree": 0}, "mean_difference": -0.273, "mean_absolute_difference_as_percent_of_the_mean_size": 9.2, "mean_absolute_difference_in_changes_between_members_as_percent_of_their_mean_size": 13.8}, "RPBE against r²SCAN+rVV10": {"on_each_member's_sign": {"agree": 3, "disagree": 0}, "on_each_pair's_order": {"agree": 3, "disagree": 0}, "mean_difference": -0.193, "mean_absolute_difference_as_percent_of_the_mean_size": 6.5, "mean_absolute_difference_in_changes_between_members_as_percent_of_their_mean_size": 6.9}}}, {"quantity": "the upward polarisation in the film's middle, as a share of the bulk's at the same strain, after relaxing from the upward state", "methods_and_checks": ["Each is a shorted, periodic stack at 0 K, relaxed in r²SCAN+rVV10 in VASP from one domain, with interfaces that the learned potential PET-MAD proposed. The other methods are single points on that structure. The electrodes are strained onto the film, by amounts and in cells that can differ between members. An alloy is one ordered arrangement. A stack with an electrode of pure Fe, Co or Ni has collinear spin, and any other has no spin, even if it's magnetic. The barriers' changes on switching also miss our mark. Eight are a mean of 0.7 eV (130%) from measured ones, which is worse than guessing no change. SrRuO₃'s screening length on BaTiO₃ is 2.1 and 3.4 times two measured ones. An electrode twice as thick moved two stacks' changes by 0.05 eV (14 and 10%). Faces of nearly the same energy can have very different barriers, and the search can miss a lower one. Between HfO₂, Hf₀.₅Zr₀.₅O₂ and ZrO₂ on one electrode, beyond the usual shift between those films, 30% of the barriers differed by over 0.25 eV (14% of their mean), and the worst by 2.5 eV, which can reverse the change on switching. So such a difference may come from the face that was found, and not from the film or electrode."], "members": [{"member": "HfO₂", "note": "Its cell has 26 Å², with an electrode strained by up to 7%. It has doubts on a distorted electrode and spin.", "r²SCAN+rVV10": 0.97}, {"member": "Hf₀.₅Zr₀.₅O₂", "note": "Its cell has 26 Å², with an electrode strained by up to 6%. It has doubts on a distorted electrode and spin.", "r²SCAN+rVV10": 0.96}, {"member": "ZrO₂", "note": "Its cell has 27 Å², with an electrode strained by up to 6%. It has doubts on a distorted electrode and spin.", "r²SCAN+rVV10": 0.95}]}, {"quantity": "the top electrode's electron barrier with the polarisation pointing away from it, less that with it pointing towards it, in eV", "methods_and_checks": ["Each is a shorted, periodic stack at 0 K, relaxed in r²SCAN+rVV10 in VASP from one domain, with interfaces that the learned potential PET-MAD proposed. The other methods are single points on that structure. The electrodes are strained onto the film, by amounts and in cells that can differ between members. An alloy is one ordered arrangement. A stack with an electrode of pure Fe, Co or Ni has collinear spin, and any other has no spin, even if it's magnetic. A barrier is the distance from the Fermi level to the film's band edge, extrapolated to its outermost cations along the straight line of the electrostatic potential at its middle's atoms, whose slope is the field. In a polar (001) fluorite that line is fitted with a tail from each face, which falls to 31% a plane, so its field is the one that the middle would have without the faces' distortions. A cubic electrode on a perovskite starts from one registry in both polarities, and otherwise each polarity has its own lowest interfaces. A change in their bonding can outweigh the imperfect screening, and reverse the sign. The barriers' changes on switching also miss our mark. Eight are a mean of 0.7 eV (130%) from measured ones, which is worse than guessing no change. SrRuO₃'s screening length on BaTiO₃ is 2.1 and 3.4 times two measured ones. An electrode twice as thick moved two stacks' changes by 0.05 eV (14 and 10%). Faces of nearly the same energy can have very different barriers, and the search can miss a lower one. Between HfO₂, Hf₀.₅Zr₀.₅O₂ and ZrO₂ on one electrode, beyond the usual shift between those films, 30% of the barriers differed by over 0.25 eV (14% of their mean), and the worst by 2.5 eV, which can reverse the change on switching. So such a difference may come from the face that was found, and not from the film or electrode."]}, {"quantity": "the top electrode's effective screening length, in Å", "methods_and_checks": ["Each is a shorted, periodic stack at 0 K, relaxed in r²SCAN+rVV10 in VASP from one domain, with interfaces that the learned potential PET-MAD proposed. The other methods are single points on that structure. The electrodes are strained onto the film, by amounts and in cells that can differ between members. An alloy is one ordered arrangement. A stack with an electrode of pure Fe, Co or Ni has collinear spin, and any other has no spin, even if it's magnetic. A barrier is the distance from the Fermi level to the film's band edge, extrapolated to its outermost cations along the straight line of the electrostatic potential at its middle's atoms, whose slope is the field. In a polar (001) fluorite that line is fitted with a tail from each face, which falls to 31% a plane, so its field is the one that the middle would have without the faces' distortions. The effective screening length is ε₀ times the barrier's change on switching, over the displacement field's. A cubic electrode on a perovskite starts from one registry in both polarities, and otherwise each polarity has its own lowest interfaces. A change in their bonding can outweigh the imperfect screening, and reverse the sign. The barriers' changes on switching also miss our mark. Eight are a mean of 0.7 eV (130%) from measured ones, which is worse than guessing no change. SrRuO₃'s screening length on BaTiO₃ is 2.1 and 3.4 times two measured ones. An electrode twice as thick moved two stacks' changes by 0.05 eV (14 and 10%). Faces of nearly the same energy can have very different barriers, and the search can miss a lower one. Between HfO₂, Hf₀.₅Zr₀.₅O₂ and ZrO₂ on one electrode, beyond the usual shift between those films, 30% of the barriers differed by over 0.25 eV (14% of their mean), and the worst by 2.5 eV, which can reverse the change on switching. So such a difference may come from the face that was found, and not from the film or electrode."]}, {"quantity": "the field along the polarisation, in MV/cm", "methods_and_checks": ["Each is a shorted, periodic stack at 0 K, relaxed in r²SCAN+rVV10 in VASP from one domain, with interfaces that the learned potential PET-MAD proposed. The other methods are single points on that structure. The electrodes are strained onto the film, by amounts and in cells that can differ between members. An alloy is one ordered arrangement. A stack with an electrode of pure Fe, Co or Ni has collinear spin, and any other has no spin, even if it's magnetic. A barrier is the distance from the Fermi level to the film's band edge, extrapolated to its outermost cations along the straight line of the electrostatic potential at its middle's atoms, whose slope is the field. In a polar (001) fluorite that line is fitted with a tail from each face, which falls to 31% a plane, so its field is the one that the middle would have without the faces' distortions. A cubic electrode on a perovskite starts from one registry in both polarities, and otherwise each polarity has its own lowest interfaces. A change in their bonding can outweigh the imperfect screening, and reverse the sign. The barriers' changes on switching also miss our mark. Eight are a mean of 0.7 eV (130%) from measured ones, which is worse than guessing no change. SrRuO₃'s screening length on BaTiO₃ is 2.1 and 3.4 times two measured ones. An electrode twice as thick moved two stacks' changes by 0.05 eV (14 and 10%). Faces of nearly the same energy can have very different barriers, and the search can miss a lower one. Between HfO₂, Hf₀.₅Zr₀.₅O₂ and ZrO₂ on one electrode, beyond the usual shift between those films, 30% of the barriers differed by over 0.25 eV (14% of their mean), and the worst by 2.5 eV, which can reverse the change on switching. So such a difference may come from the face that was found, and not from the film or electrode."]}, {"quantity": "the electron barrier with the polarisation pointing away from the electrode, where HSE06 was also run in the whole stack, in eV", "methods_and_checks": ["Each is a shorted, periodic stack at 0 K, relaxed in r²SCAN+rVV10 in VASP from one domain, with interfaces that the learned potential PET-MAD proposed. The other methods are single points on that structure. The electrodes are strained onto the film, by amounts and in cells that can differ between members. An alloy is one ordered arrangement. A stack with an electrode of pure Fe, Co or Ni has collinear spin, and any other has no spin, even if it's magnetic. A barrier is the distance from the Fermi level to the film's band edge, extrapolated to its outermost cations along the straight line of the electrostatic potential at its middle's atoms, whose slope is the field. In a polar (001) fluorite that line is fitted with a tail from each face, which falls to 31% a plane, so its field is the one that the middle would have without the faces' distortions. The values with HSE06's edges are r²SCAN+rVV10's, moved by HSE06's shift of the edge in the film's bulk, so for one bulk their changes are r²SCAN+rVV10's own. These ideal interfaces miss our marks against measured ones, which are rough, oxidised and full of defects. Our 52 barriers with HSE06's edges are a mean of 0.6 eV (28%) off, counting three that we couldn't calculate as wholly wrong, and their changes between electrodes 0.47 eV (94%), with 71% of signs right. In GaN the Fermi level always came out too near the valence band, by up to 1.2 eV. In our own tests, HSE06 in the whole stack differed from its edges alone by a mean of 0.15 eV, and by up to 0.7 (25%). An electrode twice as thick moved two stacks' barriers by up to 0.07 eV (3%), and Quantum ESPRESSO matched VASP's PBEsol barriers to a mean of 0.01 eV (under 1%). Faces of nearly the same energy can have very different barriers, and the search can miss a lower one. Between HfO₂, Hf₀.₅Zr₀.₅O₂ and ZrO₂ on one electrode, beyond the usual shift between those films, 30% of the barriers differed by over 0.25 eV (14% of their mean), and the worst by 2.5 eV, which can reverse the change on switching. So such a difference may come from the face that was found, and not from the film or electrode."], "members": [{"member": "HfO₂", "note": "Its cell has 26 Å², with an electrode strained by up to 7%. It has doubts on a distorted electrode and spin.", "HSE06's edges on r²SCAN+rVV10's line-up": 3.71, "HSE06 in the whole stack": 3.7}, {"member": "Hf₀.₅Zr₀.₅O₂", "note": "Its cell has 26 Å², with an electrode strained by up to 6%. It has doubts on a distorted electrode and spin.", "HSE06's edges on r²SCAN+rVV10's line-up": 3.37, "HSE06 in the whole stack": 3.28}, {"member": "ZrO₂", "note": "Its cell has 27 Å², with an electrode strained by up to 6%. It has doubts on a distorted electrode and spin.", "HSE06's edges on r²SCAN+rVV10's line-up": 3.12, "HSE06 in the whole stack": 2.96}], "agreement": {"margin": 0.05, "HSE06 in the whole stack against HSE06's edges on r²SCAN+rVV10's line-up": {"on_each_member's_sign": {"agree": 3, "disagree": 0}, "on_each_pair's_order": {"agree": 3, "disagree": 0}, "mean_difference": -0.0867, "mean_absolute_difference_as_percent_of_the_mean_size": 2.5, "mean_absolute_difference_in_changes_between_members_as_percent_of_their_mean_size": 25.4}}}, {"quantity": "the electron barrier with the polarisation pointing towards the electrode, where HSE06 was also run in the whole stack, in eV", "methods_and_checks": ["Each is a shorted, periodic stack at 0 K, relaxed in r²SCAN+rVV10 in VASP from one domain, with interfaces that the learned potential PET-MAD proposed. The other methods are single points on that structure. The electrodes are strained onto the film, by amounts and in cells that can differ between members. An alloy is one ordered arrangement. A stack with an electrode of pure Fe, Co or Ni has collinear spin, and any other has no spin, even if it's magnetic. A barrier is the distance from the Fermi level to the film's band edge, extrapolated to its outermost cations along the straight line of the electrostatic potential at its middle's atoms, whose slope is the field. In a polar (001) fluorite that line is fitted with a tail from each face, which falls to 31% a plane, so its field is the one that the middle would have without the faces' distortions. The values with HSE06's edges are r²SCAN+rVV10's, moved by HSE06's shift of the edge in the film's bulk, so for one bulk their changes are r²SCAN+rVV10's own. These ideal interfaces miss our marks against measured ones, which are rough, oxidised and full of defects. Our 52 barriers with HSE06's edges are a mean of 0.6 eV (28%) off, counting three that we couldn't calculate as wholly wrong, and their changes between electrodes 0.47 eV (94%), with 71% of signs right. In GaN the Fermi level always came out too near the valence band, by up to 1.2 eV. In our own tests, HSE06 in the whole stack differed from its edges alone by a mean of 0.15 eV, and by up to 0.7 (25%). An electrode twice as thick moved two stacks' barriers by up to 0.07 eV (3%), and Quantum ESPRESSO matched VASP's PBEsol barriers to a mean of 0.01 eV (under 1%). Faces of nearly the same energy can have very different barriers, and the search can miss a lower one. Between HfO₂, Hf₀.₅Zr₀.₅O₂ and ZrO₂ on one electrode, beyond the usual shift between those films, 30% of the barriers differed by over 0.25 eV (14% of their mean), and the worst by 2.5 eV, which can reverse the change on switching. So such a difference may come from the face that was found, and not from the film or electrode."], "members": [{"member": "HfO₂", "note": "Its cell has 26 Å², with an electrode strained by up to 7%. It has doubts on a distorted electrode and spin.", "HSE06's edges on r²SCAN+rVV10's line-up": 3.37, "HSE06 in the whole stack": 3.02}, {"member": "Hf₀.₅Zr₀.₅O₂", "note": "Its cell has 26 Å², with an electrode strained by up to 6%. It has doubts on a distorted electrode and spin.", "HSE06's edges on r²SCAN+rVV10's line-up": 3.0, "HSE06 in the whole stack": 2.51}, {"member": "ZrO₂", "note": "Its cell has 27 Å², with an electrode strained by up to 6%. It has doubts on a distorted electrode and spin.", "HSE06's edges on r²SCAN+rVV10's line-up": 2.75, "HSE06 in the whole stack": 2.07}], "agreement": {"margin": 0.05, "HSE06 in the whole stack against HSE06's edges on r²SCAN+rVV10's line-up": {"on_each_member's_sign": {"agree": 3, "disagree": 0}, "on_each_pair's_order": {"agree": 3, "disagree": 0}, "mean_difference": -0.507, "mean_absolute_difference_as_percent_of_the_mean_size": 16.7, "mean_absolute_difference_in_changes_between_members_as_percent_of_their_mean_size": 53.2}}}]}